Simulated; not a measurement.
{"subject": "Segregation of As in place of Si to the coincidence interface of tetragonal WSi2(110) with Si-terminated 3C-SiC(111)", "series": ["Guests in place of Si at the coincidence interface of tetragonal WSi2(110) with Si-terminated 3C-SiC(111), in which the guest changes", "As in place of Si at the interfaces of WSi2 (C11b), in which the other material or the faces that meet changes"], "method": "Plane-wave PAW r²SCAN, at a cutoff of 390 eV, with no spin–orbit coupling, zero-point energy or entropy. The periodic cell has 144 sites and one guest for every 0.71 nm² of the interface, 9.0 Å from its images. Its size is fixed, and its second interface, whose atoms are held, is 13.6 Å away across the WSi2. The learned potential PET-MAD proposed forms at the interface from 63 starts. r²SCAN relaxed 7 of those forms, mostly the likeliest to be lowest. The perfect crystal, in a cell of 81 sites, was searched likewise. Throughout, the perfect crystal included, the guest replaces one Si atom. It may prefer another sort of site, which isn't compared here. A guest beside a vacancy wasn't tried, and a large one may lie lower there. Nor was it tried on the sites of the SiC or inside that, where it may lie lower. Relaxations ran to 0.015 eV/Å, looser than the program's default, on 6 k-points with a Gaussian smearing of 0.25 eV. Each energy is a single point on 35 k-points, at a smearing of 0.15 eV, with a search for lower electronic states, extrapolated to no smearing. In those the program solves a few k-points and interpolates to the rest, which isn't its default, and the search's trials take a coarser mesh. The other cells' meshes are about as dense. The other methods are such single points on r²SCAN's lowest structures, scaled to their own volume of WSi2: PBEsol (390 eV, lengths × 0.9988) and RPBE (390 eV, lengths × 1.011). Neighbours are an element's atoms up to 1.25 times as far as its nearest. A segregation energy is a form's energy less that of the guest's lowest form in the perfect crystal, so a negative one means that the interface binds it. The perfect crystal's lowest form was also relaxed in r²SCAN in a cell of 432 sites. That changes its lowest energy by -0.05 eV in r²SCAN, -0.02 eV in PBEsol and -0.02 eV in RPBE, and the segregation energies count from there. Whether the guest would dissolve or precipitate isn't tested.", "known_errors": "In our tests on 6 cases at interfaces, twice the area moved the lowest segregation energy by 0.04 eV on average (8% of the mean size, and at most 0.11 eV), and the change in the work of separation by 0.07 eV on average (8% of the mean size, and at most 0.18 eV). Harder searches on other potentials found a form over 0.05 eV lower, in the bulk or at the interface, in none of 20 random cases, and on the faces in 4 of 20. None of those tests had a compound wire or SiO2. In MoSi2 and WSi2 a defect's energy can converge slowly with the cell's size. So a weak binding's sign may differ at a lower coverage. ", "lab_check": "Too few measurements could be compared to pass or fail our segregation energies at interfaces. Against the only one, a loosely measured enthalpy at Al's interface with Al₂O₃, r²SCAN bound the guest too weakly, by 57% of the measured size.", "clean_interface": {"method": "r²SCAN", "surface_cells_of_wire_and_partner": [4, 9], "angle_between_their_shortest_lattice_vectors_deg": 0.2, "wire_strain_percent": 0, "partner_principal_strains_percent": [-1.7, -2.5], "wire_thickness_A": 13.6, "partner_thickness_A": 10.5, "wire_atoms_in_a_full_layer": 12, "wire_atoms_added_at_the_interface": 0, "wires_outer_layers": [{"atoms": 12, "spacing_from_the_partners_first_layer_A": 2.44}], "pairs_across_the_interface": {"Si-C": {"shortest_A": 3.12}, "Si-Si": {"shortest_A": 2.34, "within_2.66_A": {"pairs_per_nm2": 2.8, "mean_A": 2.35}}, "W-C": {"shortest_A": 3.35}, "W-Si": {"shortest_A": 2.52, "within_3.28_A": {"pairs_per_nm2": 9.9, "mean_A": 2.79}}}, "work_of_separation_J_m2": 3.45, "work_of_parting_one_layer_within_the_wire_J_m2": 3.96, "found_by": "learned potentials' searches over translations and the number of the wire's formula units, with the lowest forms relaxed in r²SCAN. The orientation and termination were chosen, and the interface was kept sharp."}, "in_the_perfect_crystal": [{"form": "in place of Si", "r²SCAN": {"site_without_the_guest": {"neighbours": "9 Si at a mean 2.88 Å and 5 W at a mean 2.61 Å", "Voronoi_volume_A3": 13.4}, "guest_to_neighbours_A": {"W": [2.61, 2.61, 2.61, 2.61, 2.62], "Si": [2.64, 2.68, 2.68, 2.68, 2.69, 3.22, 3.22, 3.23, 3.23]}, "guest_Voronoi_volume_A3": 13.9, "largest_move_of_the_host_A": 0.06, "guest_Bader_charge_e": -0.55}}], "at_the_interface": [{"form": "in place of Si, 1.0 Å from the plane (the roomiest site)", "such_places_per_nm2": 1.41, "r²SCAN": {"site_without_the_guest": {"neighbours": "5 Si at a mean 2.61 Å and 4 W at a mean 2.68 Å", "Voronoi_volume_A3": 14.8}, "guest_to_neighbours_A": {"Si": [2.33, 2.67, 2.72, 2.72], "W": [2.63, 2.64, 2.64, 3.05]}, "guest_Voronoi_volume_A3": 15.7, "largest_move_of_the_host_A": 0.13, "guest_Bader_charge_e": -0.8, "segregation_energy_eV": -1.35}}, {"form": "in place of Si, 1.0 Å from the plane", "such_places_per_nm2": 1.41, "r²SCAN": {"site_without_the_guest": {"neighbours": "5 Si at a mean 2.60 Å and 4 W at a mean 2.66 Å", "Voronoi_volume_A3": 14.5}, "guest_to_neighbours_A": {"Si": [2.34, 2.69, 2.73, 2.73, 2.88], "W": [2.6, 2.61, 2.61, 2.92]}, "guest_Voronoi_volume_A3": 15.2, "largest_move_of_the_host_A": 0.11, "guest_Bader_charge_e": -0.78, "segregation_energy_eV": -1.25}}, {"form": "in place of Si, 1.2 Å from the plane", "such_places_per_nm2": 2.82, "r²SCAN": {"site_without_the_guest": {"neighbours": "7 Si at a mean 2.77 Å, 4 W at a mean 2.62 Å and 3 C at a mean 3.60 Å", "Voronoi_volume_A3": 14.4}, "guest_to_neighbours_A": {"W": [2.58, 2.63, 2.64, 2.67], "Si": [2.64, 2.68, 2.69, 2.73, 2.86, 2.88, 3.22, 3.26], "C": [3.2, 3.75, 3.75]}, "guest_Voronoi_volume_A3": 14.9, "largest_move_of_the_host_A": 0.09, "guest_Bader_charge_e": -0.52, "segregation_energy_eV": -1.05}}, {"form": "in place of Si, 1.2 Å from the plane", "such_places_per_nm2": 2.82, "r²SCAN": {"site_without_the_guest": {"neighbours": "8 Si at a mean 2.82 Å, 4 W at a mean 2.62 Å and 1 C at a mean 3.15 Å", "Voronoi_volume_A3": 14.3}, "guest_to_neighbours_A": {"W": [2.6, 2.62, 2.63, 2.66], "Si": [2.64, 2.65, 2.67, 2.73, 2.88, 2.92, 3.2, 3.25], "C": [3.12]}, "guest_Voronoi_volume_A3": 14.9, "largest_move_of_the_host_A": 0.1, "guest_Bader_charge_e": -0.5, "segregation_energy_eV": -1.01}}, {"form": "in place of Si, 1.2 Å from the plane", "such_places_per_nm2": 1.41, "r²SCAN": {"site_without_the_guest": {"neighbours": "8 Si at a mean 2.83 Å, 4 W at a mean 2.61 Å and 1 C at a mean 3.12 Å", "Voronoi_volume_A3": 14.3}, "guest_to_neighbours_A": {"W": [2.61, 2.61, 2.63, 2.65], "Si": [2.64, 2.69, 2.69, 2.73, 2.88, 2.88, 3.22, 3.22], "C": [3.1]}, "guest_Voronoi_volume_A3": 14.8, "largest_move_of_the_host_A": 0.09, "guest_Bader_charge_e": -0.5, "segregation_energy_eV": -0.96}}, {"form": "in place of Si, 1.2 Å from the plane", "such_places_per_nm2": 1.41, "r²SCAN": {"site_without_the_guest": {"neighbours": "4 W at a mean 2.62 Å, 8 Si at a mean 2.83 Å and 3 C at a mean 3.60 Å", "Voronoi_volume_A3": 14.5}, "guest_to_neighbours_A": {"W": [2.61, 2.61, 2.61, 2.66], "Si": [2.67, 2.67, 2.68, 2.7, 2.89, 2.89, 3.23, 3.23], "C": [3.22, 3.76, 3.76]}, "guest_Voronoi_volume_A3": 14.9, "largest_move_of_the_host_A": 0.08, "guest_Bader_charge_e": -0.5, "segregation_energy_eV": -0.96}}, {"form": "in place of Si, 3.5 Å from the plane (the tightest site)", "such_places_per_nm2": 1.41, "r²SCAN": {"site_without_the_guest": {"neighbours": "5 W at a mean 2.59 Å and 9 Si at a mean 2.88 Å", "Voronoi_volume_A3": 13.2}, "guest_to_neighbours_A": {"W": [2.49, 2.6, 2.61, 2.63, 2.63], "Si": [2.65, 2.67, 2.67, 2.69, 2.73, 3.2, 3.2, 3.23, 3.23]}, "guest_Voronoi_volume_A3": 13.7, "largest_move_of_the_host_A": 0.1, "guest_Bader_charge_e": -0.56, "segregation_energy_eV": -0.59}}], "lowest_form": {"segregation_energy_eV": {"r²SCAN": -1.35, "PBEsol": -1.21, "RPBE": -1.22}, "agreement": "The methods agree on the sign. In r²SCAN, PBEsol and RPBE the interface binds the guest. They span 0.14 eV, or 10% of the largest."}, "cohesion": {"method": "The cell is parted between its two materials by 13 Å of vacuum, with a dipole correction, and relaxed. The change in the work of separation is the guest's energy on the faces less that in its lowest form at the interface (Rice and Wang's measure), so a positive one strengthens it and a negative one embrittles it. This is ideal brittle parting, with no plasticity, and it matters only as far as the guest gathers there. r²SCAN relaxed 3 of the potential's forms on the faces. The two materials stay joined at the cell's second interface.", "lab_check": "This sort missed its lab check, of the sign of a guest's effect on adhesion. With the guest in the lowest form that counted on either face, r²SCAN (in some cases r²SCAN+rVV10) had the right sign in 12 of 13 cases where it lowers a measured adhesion, and in 6 of 11 where it raises one (3 of 11 before we found values on oxides' faces unsound, and stopped counting them). With the guest kept on the wire's face those were 9 of 13 and 9 of 11. Most of the measurements are loose, and a bare face can be far more reactive than a real one.", "doubts": ["Some of these results are doubtful; see the notes after them."], "with_the_guest_on_the_face_of_the_wire": {"form": "in place of Si, 1.2 Å beyond the outermost plane of the face of WSi2", "r²SCAN": {"site_without_the_guest": {"neighbours": "4 Si at a mean 2.62 Å and 4 W at a mean 2.62 Å"}, "guest_off_that_site_A": 1.4, "guest_to_neighbours_A": {"Si": [2.35], "W": [2.68, 2.68]}, "largest_move_of_the_host_A": 0.15, "guest_Bader_charge_e": -0.62, "change_in_work_function_eV": 0.25, "segregation_energy_eV": -1.26}, "change_in_work_of_separation_eV_per_guest": {"r²SCAN": 0.1, "PBEsol": 0.25, "RPBE": -0.12}, "at_this_coverage": {"r²SCAN": {"J_m2": 0.02, "percent_of_the_clean_work": 0.7}}, "agreement": "The methods disagree on the sign. In RPBE it lowers the work of this parting, which isn't the easiest. In r²SCAN and PBEsol it raises the work of this parting, which isn't the easiest. They span 0.37 eV, or 148% of the largest."}, "with_the_guest_on_the_face_of_the_other_material": {"form": "1.9 Å beyond the outermost plane of the face of SiC, with one Si site left empty on the other face", "r²SCAN": {"site_without_the_guest": {"neighbours": "4 Si at a mean 2.62 Å and 4 W at a mean 2.62 Å"}, "guest_to_neighbours_A": {"Si": [2.49, 2.5, 2.5], "C": [2.83]}, "largest_move_of_the_host_A": 0.3, "guest_Bader_charge_e": -0.56, "change_in_work_function_eV": 0.02, "segregation_energy_eV": -2.45}, "change_in_work_of_separation_eV_per_guest": {"r²SCAN": -1.1, "PBEsol": -1.02, "RPBE": -1.46}, "at_this_coverage": {"r²SCAN": {"J_m2": -0.25, "percent_of_the_clean_work": -7.2}}, "agreement": "The methods agree on the sign. In r²SCAN, PBEsol and RPBE it lowers the work of separation of the interface. They span 0.44 eV, or 30% of the largest."}, "notes_on_the_results": {"doubts": ["In r²SCAN, PBEsol and RPBE, on the faces, the cell without the guest is magnetic, and the guest can change its moments."]}}, "structure": {"about": "The lowest form at the interface, relaxed in r²SCAN, in Å, from the guest outwards. The interface is normal to z.", "cell": [[9.029, 0.0, 0.0], [4.459, 7.851, 0.0], [-0.456, -0.265, 24.148]], "atoms": "As 0.00 0.00 0.00; Si -0.01 0.00 2.33; W -2.24 -1.30 -0.45; W -0.01 2.60 -0.43; W 2.25 -1.30 -0.43; Si 2.27 1.32 -0.49; Si -2.32 1.34 -0.46; Si 0.02 -2.68 -0.46; Si -1.13 -0.66 -2.68; W 1.13 0.66 -2.76; C -1.52 -0.88 2.82; C 1.51 -0.87 2.84; C -0.02 1.74 2.84; Si -1.12 1.96 -2.66; Si 1.15 -1.94 -2.66; Si 2.95 -0.08 2.01; Si 1.39 2.61 2.01; Si -1.53 -2.56 2.01; Si -2.98 -0.06 2.01; Si 1.58 -2.54 2.03; Si -1.43 2.63 2.03; C 2.97 1.73 2.57; C 0.03 -3.46 2.59; C -3.00 1.74 2.59; Si 1.09 3.27 -2.66; Si 3.38 -0.66 -2.66; W -3.38 0.64 -2.74; W -1.11 -3.26 -2.74; Si 2.26 3.92 -0.42; Si 4.52 0.03 -0.42; Si -3.36 -1.96 -2.62; Si 3.36 1.96 -2.75; Si 0.01 0.00 -4.97; Si -1.51 -0.88 4.68; Si 1.52 -0.88 4.68; Si -0.01 1.75 4.68; Si -4.49 -2.61 -0.23; W 4.49 2.62 -0.63; C -2.99 -3.50 2.70; C -4.52 -0.87 2.70; Si 4.50 2.62 1.90; C 1.51 0.88 5.26; C 0.01 -1.76 5.27; C -1.53 0.88 5.27; Si 2.24 1.30 -4.96; Si -2.27 1.31 -4.96; W -2.24 -1.31 -4.97; Si 0.02 -2.62 -4.96; Si -4.50 -2.62 2.11; W -0.02 2.62 -4.97; W 2.27 -1.31 -4.97; Si 2.98 1.74 4.50; Si 0.03 -3.48 4.53; Si -3.01 1.74 4.53; C -3.03 -1.76 5.24; C 3.03 -1.76 5.28; C -0.03 3.50 5.28; Si -2.99 -3.50 4.59; Si -4.52 -0.87 4.59; Si 2.23 3.93 -4.96; Si 4.52 0.00 -4.96; C 4.50 0.88 5.17; C 2.99 3.48 5.17; W -5.61 -3.26 -2.69; Si 5.64 3.28 -2.72; Si -4.50 -2.62 -4.94; W 4.50 2.62 -4.98; Si 1.51 0.88 7.12; Si -1.13 -0.66 -7.23; W 1.12 0.65 -7.23; Si 0.01 -1.75 7.14; Si -1.52 0.88 7.14; C -5.99 -3.49 2.73; Si -1.14 1.96 -7.23; Si 1.15 -1.96 -7.23; C 0.01 0.01 7.75; Si 6.74 3.92 -0.43; Si -3.02 -1.76 7.12; Si 3.02 -1.77 7.16; Si -0.04 3.50 7.16; W -3.39 0.65 -7.22; W -1.11 -3.27 -7.22; Si 3.38 -0.66 -7.23; Si 1.10 3.27 -7.23; Si -3.36 -1.95 -7.23; Si 3.37 1.96 -7.25; C -1.50 -2.63 7.71; C -3.03 -0.01 7.71; C 3.01 -0.01 7.75; C 1.47 2.62 7.75; Si -6.00 -3.49 4.61; C 1.50 -2.62 7.82; C -1.54 2.60 7.82; Si 4.50 0.87 7.07; Si 2.98 3.48 7.07; C 5.99 3.48 5.22; Si 6.76 3.93 -4.95; C 4.49 2.61 7.73; C -4.50 -2.62 7.83; Si 0.01 0.01 -9.56; Si 0.02 0.01 9.63; W -5.62 -3.27 -7.20; Si 5.61 3.26 -7.24; W -2.25 -1.31 -9.45; W 2.27 -1.31 -9.46; W -0.02 2.62 -9.46; Si -2.28 1.28 -9.51; Si -0.01 -2.61 -9.51; Si 2.24 1.30 -9.57; Si 5.99 3.49 7.13; Si -1.50 -2.63 9.57; Si -3.02 -0.01 9.57; Si 3.02 0.00 9.62; Si 1.49 2.63 9.62; Si 1.51 -2.63 9.75; Si -1.54 2.61 9.75; C -1.50 -0.87 10.12; C 1.52 -0.84 10.37; C 0.02 1.73 10.37; Si 4.51 0.02 -9.53; Si 2.25 3.92 -9.53; C 2.97 1.73 10.18; Si -4.49 -2.61 -9.45; W 4.49 2.61 -9.47; C -0.06 -3.51 10.31; C -3.08 1.68 10.31; Si 4.48 2.61 9.62; Si -4.50 -2.62 9.74; C -4.49 -0.83 10.32; C -2.94 -3.49 10.32; W 1.12 0.65 -11.73; Si 1.12 -1.99 -11.71; Si -1.18 1.95 -11.71; Si -1.56 -0.91 11.99; Si 6.74 3.92 -9.45; W -1.12 -3.26 -11.77; W -3.38 0.64 -11.77; Si -3.35 -1.95 -11.67; Si 1.06 3.27 -11.81; Si 3.37 -0.69 -11.81; C -6.01 -3.50 10.33; Si 2.93 1.71 12.06; W -5.61 -3.27 -11.59; Si 5.63 3.28 -11.71"}, "run_times": ["relaxations with the learned potential PET-MAD, which propose the guest's sites, 3 runs (81 to 144 atoms): 41 to 306 s each on 16 vCPUs (AMD EPYC, Intel Xeon).", "r²SCAN relaxation, 17 runs (81 to 144 atoms): 53 to 1,984 s each on 8 vCPUs (AMD EPYC, Intel Xeon).", "r²SCAN single point, with a search for lower electronic states, in the DFT code, 4 runs (81 atoms): 210 to 336 s each on 8 vCPUs (AMD EPYC, Intel Xeon).", "PBEsol stresses of the perfect crystal, for its lattice, in the DFT code (3 atoms): 22 s on 16 vCPUs (AMD EPYC).", "PBEsol single point, with a search for lower electronic states, in the DFT code, 4 runs (81 atoms): 87 to 172 s each on 8 vCPUs (AMD EPYC).", "RPBE stresses of the perfect crystal, for its lattice, in the DFT code (3 atoms): 25 s on 16 vCPUs (AMD EPYC).", "RPBE single point, with a search for lower electronic states, in the DFT code, 4 runs (81 atoms): 103 to 130 s each on 8 vCPUs (AMD EPYC, Intel Xeon).", "r²SCAN single point, with a search for lower electronic states, in the DFT code, 11 runs (144 atoms): 251 to 1,206 s each on 16 vCPUs (AMD EPYC, Intel Xeon, Intel Xeon 6975P-C).", "PBEsol single point, with a search for lower electronic states, in the DFT code (144 atoms): 144 s on 16 vCPUs (AMD EPYC).", "PBEsol single point, with a search for lower electronic states, in the DFT code, 2 runs (144 atoms): 21 to 45 s each on one H200.", "RPBE single point, with a search for lower electronic states, in the DFT code (144 atoms): 185 s on 16 vCPUs (Intel Xeon).", "RPBE single point, with a search for lower electronic states, in the DFT code, 2 runs (144 atoms): 16 to 47 s each on one H200.", "r²SCAN single point, with a search for lower electronic states, in the DFT code (144 atoms): 60 s on one H200.", "PBEsol single point, with a search for lower electronic states, in the DFT code, 4 runs (144 to 432 atoms): 25 to 59 s each on one H100.", "RPBE single point, with a search for lower electronic states, in the DFT code, 4 runs (144 to 432 atoms): 24 to 60 s each on one H100.", "r²SCAN relaxation (432 atoms): 15 s on one H100.", "r²SCAN single point, with a search for lower electronic states, in the DFT code, 2 runs (432 atoms): 49 to 60 s each on one H100."]}